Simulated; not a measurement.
{"formula": "TiO(SO4)", "space_group": "Pnma", "property": "band gap under pressure", "method": {"name": "r²SCAN, from cells of slightly less and more volume with the shape and atoms relaxed, at 0 K", "program": "dft", "known_error": "In our tests of r²SCAN on nine mostly stiff crystals without moments, the gap's dE/d ln V was on average 1.0 eV from the measured one and its dE/dP 7 meV per GPa, though a soft crystal's error per GPa can be many times that."}, "notes": ["The remaining notes are on the crystal's structure and ground state.", "A real form can lie above another if it is made at high pressure or temperature. DFT can also misrank two forms, as r²SCAN puts rutile above anatase, and hcp Co above bcc.", "The gap in r²SCAN is typically 20 to 30% too narrow, by our tests."], "caution": "Some of these results are doubtful; see the notes after them.", "values": {"gap_slope_with_pressure_meV_per_GPa": 19.4, "gap_slope_with_log_volume_eV": -2.03, "least_direct_gap_slope_with_log_volume_eV": -2.03, "hydrostatic_bulk_modulus_GPa": 105}, "structure": {"cell": {"a": 11.115, "b": 5.254, "c": 6.585}, "sites": [["Ti", "4c", 0.0563, 0.25, 0.1564], ["S", "4c", 0.3449, 0.25, 0.9768], ["O", "4a", 0, 0, 0], ["O", "4c", 0.2146, 0.25, 0.0205], ["O", "4c", 0.4081, 0.25, 0.1741], ["O", "8d", 0.1257, 0.5189, 0.3641]], "relaxed_in": "r²SCAN", "starting_structure": "a measured one from the Crystallography Open Database"}, "ground_state": {"method": "r²SCAN", "program": "dft", "energy_above_hull_meV_per_atom": 6, "band_gap_eV": 2.6, "magnetic_order": "none"}, "notes_on_the_results": {"notes": ["With 2% less and more volume (steps of 0.02 in ln V), and the shape and atoms relaxed, the pressure changes by +2.12 and −2.06 GPa, which is a bulk modulus of 105 GPa. Each 1% of volume changes a by 0.21%, b by 0.39% and c by 0.39%.", "The r²SCAN gap changes by +38 meV when squeezed and by −43 meV when stretched, so dE/d ln V is −2.03 eV and dE/dP is 19.4 meV per GPa.", "The gap stays direct, so the least direct gap has nearly the same slope.", "Its elastic constants didn't settle whether the structure is mechanically stable, and these results are for it with its symmetry kept.", "The remaining notes are on the crystal's structure and ground state.", "Its volume ends 6% larger than in the measured structure from which it began, which is beyond the usual error.", "The crystal lies 6 meV per atom above another structure of this formula, one from the Materials Project in space group C2/c."]}, "run_times": {"this_property": ["r²SCAN relaxation in a fixed cell, 6 runs (28 atoms, 108 k-points): from 10 s (2 steps) to 34 s (6 steps) on 16 vCPUs (AMD EPYC), summing to 2.3 min.", "r²SCAN single point with band energies, 3 runs (28 atoms, 24 k-points, bands at 28 k-points): 7 to 19 s each on 16 vCPUs (AMD EPYC), summing to 35 s.", "Together these used 46 vCPU-minutes."]}}